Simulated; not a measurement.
{"formula": "Ba4Rh2CuZn", "space_group": "P-6m2", "property": "Bader charges", "method": {"name": "r²SCAN+rVV10, with Bader's analysis of the density", "program": "our DFT code", "known_error": "In our tests on over 100 crystals, our DFT code's and VASP's mean charges of an element differed by 0.01 e in the median, and by about 0.3 e at most, in perchlorates, where our DFT code's match a calculation with all the electrons."}, "notes": ["Sites are numbered by element in the order of the structure's list, and are given only where an element's atoms differ by 0.05 e or more.", "A Bader charge is not an oxidation state: in a salt it's usually smaller, and in an alloy it also counts how the atoms share the space.", "Our own script averages the atoms' charges, and gives any maximum of the density on a bond between two like atoms of a non-metal or metalloid to those atoms.", "Electrons between the atoms, as in an electride, count as an atom's unless the density has a maximum there."], "structure": {"cell": {"a": 4.394, "c": 16.929}, "sites": [["Ba", "2g", 0, 0, 0.3747], ["Ba", "2h", "1/3", "2/3", 0.119], ["Rh", "1e", "2/3", "1/3", 0], ["Rh", "1f", "2/3", "1/3", 0.5], ["Cu", "1a", 0, 0, 0], ["Zn", "1d", "1/3", "2/3", 0.5]], "relaxed_in": "r²SCAN+rVV10", "starting_structure": "a calculated one from the Open Quantum Materials Database"}, "values": {"mean_charges_e": {"Ba": 0.8, "Rh": -1.24, "Cu": -0.46, "Zn": -0.25}, "charges_of_unlike_sites_e": {"Ba1": 0.75, "Ba2": 0.85, "Rh1": -1.17, "Rh2": -1.31}, "mean_basin_volumes_Å3": {"Ba": 46.1, "Rh": 29.1, "Cu": 20.0, "Zn": 20.4}}, "ground_state": {"method": "r²SCAN+rVV10", "program": "our DFT code", "energy_above_hull_meV_per_atom": 5, "magnetic_order": "none"}, "run_times": {"this_property": ["Our DFT code, r²SCAN+rVV10 single point with Bader charges (8 atoms, 363 k-points): 43 s on 4 vCPUs (AMD EPYC)."]}}